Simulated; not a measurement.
{"formula": "Ba5Ag2Zn5", "space_group": "C2/m", "property": "electric field gradients and quadrupole couplings", "method": {"name": "r²SCAN", "program": "dft", "known_error": "In our tests on 74 crystals, 83 quadrupole couplings of various elements lay typically 10% from the measured ones, and within 25% four times in five, though small ones can be far off."}, "notes": ["The gradients are for atoms at rest. Vzz is the tensor's principal value of largest size. A coupling is the size of eQVzz/h, for the isotope's tabulated quadrupole moment Q (Stone, IAEA, INDC(NDS)-0833, 2021). A site's number counts its element's sites in the structure's order."], "caution": "Some of these results are doubtful; see the notes after them.", "structure": {"cell": {"a": 17.981, "b": 4.495, "c": 13.085, "beta": 131.95}, "sites": [["Ba", "2a", 0, 0, 0], ["Ba", "4i", 0.3158, 0, 0.4203], ["Ba", "4i", 0.3846, 0, 0.1943], ["Ag", "4i", 0.3829, 0, 0.7373], ["Zn", "2c", 0, 0, 0.5], ["Zn", "4i", 0.0731, 0, 0.3193], ["Zn", "4i", 0.2911, 0, 0.8423]], "relaxed_in": "r²SCAN", "starting_structure": "a calculated one from the Alexandria database"}, "values": {"sites": {"Ba1": {"Vzz_1e21_V_per_m2": -4.75, "asymmetry": 0.02, "isotope": "137Ba", "quadrupole_coupling_size_MHz": 27.1, "highest_NQR_line_MHz": 13.6}, "Ba2": {"Vzz_1e21_V_per_m2": 5.58, "asymmetry": 0.62, "isotope": "137Ba", "quadrupole_coupling_size_MHz": 31.9, "highest_NQR_line_MHz": 16.9}, "Ba3": {"Vzz_1e21_V_per_m2": -4.57, "asymmetry": 0.87, "isotope": "137Ba", "quadrupole_coupling_size_MHz": 26.1, "highest_NQR_line_MHz": 14.6}, "Ag": {"Vzz_1e21_V_per_m2": 9.15, "asymmetry": 0.48}, "Zn1": {"Vzz_1e21_V_per_m2": -1.85, "asymmetry": 0.08, "Vzz_axis": "at 30° to its shortest bond (to Zn)", "isotope": "67Zn", "quadrupole_coupling_size_MHz": 5.45, "highest_NQR_line_MHz": 1.63}, "Zn2": {"Vzz_1e21_V_per_m2": 5.02, "asymmetry": 0.43, "Vzz_axis": "at 88° to its shortest bond (to Ag)", "isotope": "67Zn", "quadrupole_coupling_size_MHz": 14.8, "highest_NQR_line_MHz": 4.3}, "Zn3": {"Vzz_1e21_V_per_m2": -4.81, "asymmetry": 0.07, "Vzz_axis": "at 13° to its shortest bond (to Ag)", "isotope": "67Zn", "quadrupole_coupling_size_MHz": 14.2, "highest_NQR_line_MHz": 4.25}}}, "ground_state": {"method": "r²SCAN", "program": "dft", "energy_above_hull_meV_per_atom": 68, "magnetic_order": "none"}, "notes_on_the_results": {"notes": ["At Ba1, Ba2, Ba3 and Ag, a coarser mesh of k-points may change the gradient by up to a quarter, or by 0.04 × 10²¹ V/m² where it is small.", "Where the asymmetry is near 1, Vzz's sign and axis say little."]}, "run_times": {"this_property": ["r²SCAN single point with electric field gradients, 2 runs (12 atoms): 20 s (288 k-points) and 30 s (540 k-points) on 16 vCPUs (AMD EPYC)."]}}